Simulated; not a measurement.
{"formula": "AgPtTeO6", "space_group": "C2/c", "property": "surface energy and band edges", "of": {"face": "(1 1 2)", "termination": "2 O, with 2 O at 0.37 Å and PtTe at 0.66 Å beneath it as cut"}, "method": {"name": "r²SCAN on a slab, with HSE06 for the band edges that are marked so", "program": "dft", "known_error": "Magnets with a gap are untested, and on ten faces of other crystals ionisation energies were on average 0.8 eV too low in r²SCAN and 0.4 eV off in HSE06, and up to 1.7 and 1.1 too low."}, "notes": ["The slab was started in the crystal's magnetic order, and no other was tried at the face.", "The band edges given are the crystal's own.", "The surface stress is rough: in our test on one face of a metal, it went from 0.8 to 1.9 N/m with the mesh and the thickness.", "The moments are sizes, for each element's outermost atoms, however deep those lie. Each is within a sphere whose radius is about 0.4 of its atom's shortest bond, so a change in that bond at the face changes the value by that alone.", "The cut breaks 5.6 Ag–O (2.20 to 2.24 Å), 2.8 Pt–O (2.00 Å) and 2.8 Te–O (1.96 Å) bonds per nm², for the two new faces together.", "The slab's atoms weren't shaken in DFT, so any distortion that orders the orbitals at the face may have been missed. In our tests with a U on six faces whose ions have a choice of orbitals, shaking lowered two surface energies, by 12 and 23%.", "The slab is bare and stoichiometric. A learned potential (PET-OMat) chose its cut and starting positions, from which r²SCAN relaxed it, with its middle held. A reconstruction may have been missed.", "The values leave out spin–orbit coupling.", "The remaining notes are on the crystal's structure and ground state.", "r²SCAN can choose the wrong magnetic order, or give one to a crystal that really has none."], "caution": "Some of these results are doubtful; see the notes after them.", "structure": {"cell": {"a": 5.298, "b": 8.891, "c": 9.653, "beta": 95.99}, "sites": [["Ag", "4a", 0, 0, 0], ["Pt", "4e", 0, 0.3301, 0.25], ["Te", "4e", 0, 0.6638, 0.25], ["O", "8f", 0.118, 0.4991, 0.6407], ["O", "8f", 0.1608, 0.1855, 0.6392], ["O", "8f", 0.1728, 0.1797, 0.1353]], "relaxed_in": "r²SCAN", "starting_structure": "a calculated one from the Alexandria database", "slab": {"atoms": 108, "thickness_A": 18.9, "surface_cell": {"a": 5.17, "b": 13.86, "gamma": 86.8}}}, "values": {"surface_energy_J_per_m2": 0.92, "ionisation_energy_eV": 6.64, "electron_affinity_eV": 6.53, "ionisation_energy_hse06_eV": 7.42, "electron_affinity_hse06_eV": 6.14, "work_function_eV": 6.6, "gap_at_face_eV": 0.0, "tensile_surface_stress_averaged_over_directions_N_per_m": 1.2, "outer_atoms_move_out_from_slab_middle_A": {"O": 0.07}, "moment_within_spheres_of_topmost_atoms_μB": {"Ag": 0.2}, "their_moment_within_spheres_in_the_crystal_μB": {"Ag": 0.37}}, "ground_state": {"method": "r²SCAN", "program": "dft", "energy_above_hull_meV_per_atom": 0, "magnetic_order": "antiferromagnetic"}, "notes_on_the_results": {"notes": ["The slab has no gap. That may be because its faces have states of their own, but also because its d or f electrons have filled other orbitals than in the crystal, so all its values are doubtful.", "HSE06 was run on a mesh that is coarse for a slab with no gap, so its band edges are less sure.", "The remaining notes are on the crystal's structure and ground state.", "The crystal's relaxation began in space group P-31c with 18 atoms in the primitive cell, and didn't keep that symmetry.", "Without a U, the gap in r²SCAN of a compound with moments on an open d shell can be several times too narrow."]}, "run_times": {"this_property": ["The learned potential PET-OMat, first guess at the structure, which DFT may not use (18 atoms): 12 s on 4 vCPUs (AMD EPYC).", "The learned potential PET-OMat, screening and relaxations of candidate slabs, 4 runs: from 1.7 min (at most 96 atoms, 1 face) to 10 min (at most 96 atoms, 14 faces) on 16 vCPUs (AMD EPYC), summing to 18 min.", "r²SCAN single point, 19 runs (spin-polarised): from 20 s (18 atoms, 144 k-points) to 11 min (108 atoms, 77 k-points, cell with vacuum) on 16 vCPUs, summing to 75 min.", "r²SCAN relaxation in a fixed cell, 12 runs (spin-polarised, cell with vacuum): from 1.8 min (36 atoms, 25 k-points, 6 steps) to 10 min (90 atoms, 28 k-points, 7 steps) on 16 vCPUs, summing to 53 min.", "r²SCAN single point with band energies, 3 runs (spin-polarised): from 14 s (18 atoms, 108 k-points, bands at 1 k-point) to 14 min (54 atoms, 121 k-points, bands at 38 k-points, cell with vacuum) on 16 vCPUs, summing to 23 min.", "r²SCAN single point with band energies (18 atoms, 32 k-points, bands at 1 k-point, spin-polarised): 20 s on 4 vCPUs (AMD EPYC).", "HSE06 single point with band energies (18 atoms, 32 k-points, bands at 5 k-points, spin-polarised): 62 s on 16 vCPUs (Intel Xeon).", "HSE06 single point, 3 runs (spin-polarised, cell with vacuum): from 4.8 min (36 atoms, 16 k-points) to 19 min (72 atoms, 8 k-points) on 16 vCPUs (AMD EPYC), summing to 38 min.", "HSE06 single point (72 atoms, 12 k-points, spin-polarised, cell with vacuum): 11 min on 32 vCPUs (Intel Xeon).", "Together these used 61 vCPU-hours.", "These runs were for 4 cuts of its faces together."]}}